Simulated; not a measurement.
{"formula": "Ta4Ni3S16", "space_group": "C2/m", "property": "electric field gradients and quadrupole couplings", "method": {"name": "r²SCAN+rVV10", "program": "our DFT code", "known_error": "In our tests on 74 crystals, 83 quadrupole couplings of various elements lay typically 10% from the measured ones, and within 25% four times in five, though small ones can be far off."}, "notes": ["The gradients are for atoms at rest. Vzz is the tensor's principal value of largest size. A coupling is the size of eQVzz/h, for the isotope's tabulated quadrupole moment Q (Stone, IAEA, INDC(NDS)-0833, 2021). A site's number counts its element's sites in the structure's order.", "Spin–orbit coupling is left out, which can move the gradients at and beside Ta. In our tests it moved some heavy elements' by next to nothing, and Bi's in Bi₂Se₃ by over half."], "caution": "Some of these results are doubtful; see the notes after them.", "structure": {"cell": {"a": 19.066, "b": 3.355, "c": 15.29, "beta": 118.48}, "sites": [["Ni", "2a", 0, 0, 0], ["Ni", "4i", 0.1631, 0, 0.7079], ["Ta", "4i", 0.2822, 0, 0.4136], ["Ta", "4i", 0.4196, 0, 0.1448], ["S", "4i", 0.0151, 0, 0.2619], ["S", "4i", 0.1129, 0, 0.5363], ["S", "4i", 0.1157, 0, 0.9907], ["S", "4i", 0.1831, 0, 0.8678], ["S", "4i", 0.2403, 0, 0.2451], ["S", "4i", 0.3163, 0, 0.6019], ["S", "4i", 0.4256, 0, 0.3131], ["S", "4i", 0.4592, 0, 0.8876]], "relaxed_in": "r²SCAN+rVV10", "starting_structure": "a guess, made by putting other elements into a known structure and scaling its cell"}, "values": {"sites": {"Ni1": {"Vzz_1e21_V_per_m2": 2.68, "asymmetry": 0.12, "isotope": "61Ni", "quadrupole_coupling_size_MHz": 10.5, "highest_NQR_line_MHz": 5.25}, "Ni2": {"Vzz_1e21_V_per_m2": 1.89, "asymmetry": 0.42, "isotope": "61Ni", "quadrupole_coupling_size_MHz": 7.4, "highest_NQR_line_MHz": 3.81}, "Ta1": {"Vzz_1e21_V_per_m2": -14.0, "asymmetry": 0.4, "isotope": "181Ta", "quadrupole_coupling_size_MHz": 1072, "highest_NQR_line_MHz": 226}, "Ta2": {"Vzz_1e21_V_per_m2": -9.79, "asymmetry": 0.96, "isotope": "181Ta", "quadrupole_coupling_size_MHz": 750, "highest_NQR_line_MHz": 145}, "S1": {"Vzz_1e21_V_per_m2": 5.55, "asymmetry": 0.96, "Vzz_axis": "at 89° to its shortest bond (to Ta)", "isotope": "33S", "quadrupole_coupling_size_MHz": 9.32, "highest_NQR_line_MHz": 5.33}, "S2": {"Vzz_1e21_V_per_m2": 8.2, "asymmetry": 0.26, "Vzz_axis": "at 15° to its shortest bond (to Ni)", "isotope": "33S", "quadrupole_coupling_size_MHz": 13.8, "highest_NQR_line_MHz": 6.96}, "S3": {"Vzz_1e21_V_per_m2": 9.06, "asymmetry": 0.01, "Vzz_axis": "towards a neighbouring Ni", "isotope": "33S", "quadrupole_coupling_size_MHz": 15.2, "highest_NQR_line_MHz": 7.6}, "S4": {"Vzz_1e21_V_per_m2": 11.4, "asymmetry": 0.13, "Vzz_axis": "along c (towards a neighbouring Ni)", "isotope": "33S", "quadrupole_coupling_size_MHz": 19.2, "highest_NQR_line_MHz": 9.63}, "S5": {"Vzz_1e21_V_per_m2": -9.98, "asymmetry": 0.03, "Vzz_axis": "towards a neighbouring Ta", "isotope": "33S", "quadrupole_coupling_size_MHz": 16.7, "highest_NQR_line_MHz": 8.37}, "S6": {"Vzz_1e21_V_per_m2": -1.35, "asymmetry": 0.4, "Vzz_axis": "at 78° to its shortest bond (to Ta)", "isotope": "33S", "quadrupole_coupling_size_MHz": 2.27, "highest_NQR_line_MHz": 1.17}, "S7": {"Vzz_1e21_V_per_m2": -14.3, "asymmetry": 0.31, "Vzz_axis": "at 80° to its shortest bond (to Ni)", "isotope": "33S", "quadrupole_coupling_size_MHz": 24.0, "highest_NQR_line_MHz": 12.2}, "S8": {"Vzz_1e21_V_per_m2": -7.91, "asymmetry": 0.43, "Vzz_axis": "at 77° to its shortest bond (to Ni)", "isotope": "33S", "quadrupole_coupling_size_MHz": 13.3, "highest_NQR_line_MHz": 6.84}}}, "ground_state": {"method": "r²SCAN+rVV10", "program": "our DFT code", "energy_above_hull_meV_per_atom": 61, "magnetic_order": "none"}, "notes_on_the_results": {"notes": ["By Löwdin's projections, S4's p orbital along the axis of Vzz holds 1.33 electrons, and the two across it 1.54 each on average; S5's p orbital along the axis of Vzz holds 1.58 electrons, and the two across it 1.44 each on average; S7's p orbital along the axis of Vzz holds 1.61 electrons, and the two across it 1.33 each on average. These counts move charge from anions to cations, so they compare only between sites with like neighbours, and to about 0.03 electron. In our tests such counts followed large changes of a gradient, but not always those of about 10%.", "The gradient at Ni1 and Ni2 is less sure than the known error says. In our repeats of gradients over 0.3 × 10²¹ V/m² that passed our other checks, our DFT code's and VASP's sizes differed by over a quarter at 17 of 48 sites of Ni and 12 of 44 of Ir, against 4% of all others.", "At Ni1, Ni2, Ta1 and Ta2, a coarser mesh of k-points may change the gradient by up to a quarter, or by 0.04 × 10²¹ V/m² where it is small.", "Where the asymmetry is near 1, Vzz's sign and axis say little.", "The remaining notes are on the crystal's structure and ground state.", "The ground state's bands, in r²SCAN+rVV10, touch or overlap only slightly, and that functional can close a real gap."]}, "run_times": {"this_property": ["Our DFT code, r²SCAN+rVV10 single point with electric field gradients, 2 runs (23 atoms): 24 s (225 k-points) and 26 s (480 k-points) on 16 vCPUs (AMD EPYC).", "Our DFT code, r²SCAN+rVV10 single point (23 atoms, 225 k-points): 40 s on 16 vCPUs (AMD EPYC).", "Together these used 24 vCPU-minutes."]}}